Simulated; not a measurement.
{"material": "amorphous SiO₂/largely crystalline HfO₂ with an oxide layer of 50% P and 50% Y", "family": "dipole layers between amorphous silica and largely crystalline hafnia", "design": {"dopant": "P", "codopant": "Y", "share": 50}, "added_cations_1e14_per_cm2": {"P": 3.63, "Y": 3.63}, "method": "Learned potentials made this structure. NEP89 quenched the two films, and PET-MAD relaxed them, and then, with every mass set to 25 u, melted the middle of the stack at 5000 K, held it at 3200 K for 4.5 ps, cooled it to 1400 K in 9 ps and then to 100 K, and relaxed it. r²SCAN at 500 eV (PAW, Γ point, dipole correction) then relaxed it for up to 12 steps, towards 0.12 eV/Å. Atoms tagged 0 stayed where the potentials put them, and those tagged 2 moved as one body. A threshold shift is the vacuum step of a blank, which is the same stack with a layer of HfO₂, less this stack's. In trials with P alone, no chain of bonds joined the silica to the hafnia in 3 of 16 cells. The shift of such a cell is that of two separate faces with the oxide between them, and not of a bonded gate stack.", "check_against_measurements": "This method missed its check: for six elements, differences between mean shifts were 0.32 V off, where 0.25 was allowed and predicting no change gives 0.44. That supports a large change's direction, and not its size. The other quantities are unchecked. No measured shift was compared for P. Measured with Y alone, in other stacks: −0.14 V for 0.1 nm of its oxide, and −0.22 V for 0.7 nm (Zheng et al., IEEE Transactions on Electron Devices, 2022).", "limits": "There is no silicon channel, gate metal or fixed charge, and the layer was put at the interface by hand. The potentials have no explicit long-range electrostatics. PET-MAD's energies favour large dipoles more than r²SCAN's do, so it probably exaggerates differences between layers. The slab's free faces can set its gap.", "note": "This is one small glass. Its step scatters by about 0.8 V from glass to glass, so only the mean of many is a prediction. A state's shares are as the DFT code divides it among the atoms, and another division would give other shares.", "caution": "Some of these results are doubtful; see the notes after them.", "zero_of_the_shifts": "The blank only adds HfO₂ to HfO₂, which should shift nothing, yet its vacuum step lies 0.26 ± 0.05 V from that of the stack with no layer, for an unknown cause. So the zero of these shifts is unsure by about that much, and those from the blank were mostly more negative than the measured ones.", "threshold_shift_of_all_cells_V": {"mean": -0.352, "standard_error": 0.103, "cells": 126, "mean_from_the_stack_with_no_layer": -0.091}, "r2SCAN": {"vacuum_step_hafnia_less_silica_eV": -1.347, "slab_gap_eV": 3.672, "highest_filled_state_shares": {"O": 0.93, "Si": 0.0, "Hf": 0.01, "Y": 0.06, "P": 0.0}, "lowest_empty_state_shares": {"O": 0.39, "Si": 0.0, "Hf": 0.61, "Y": 0.0, "P": 0.0}, "threshold_shift_V": 0.349, "largest_force_left_eV_per_angstrom": 0.731, "dopants": {"P": {"effective_coordination_number": 3.91, "oxygen_bond_angstrom": 1.542, "share_of_its_oxygens_on_Si": 0.06, "share_of_its_oxygens_on_Hf": 0.62}, "Y": {"effective_coordination_number": 4.89, "oxygen_bond_angstrom": 2.269, "share_of_its_oxygens_on_Si": 0.12, "share_of_its_oxygens_on_Hf": 0.59}}, "Si_O_Si_bridges": 46, "oxygens_on_one_Si": 4, "O_O_bonds": 0}, "structure_from_the_learned_potentials": {"cell_angstrom": [10.5, 10.5, 30.0], "elements": "O O Si Si Si Si O Si O O O Si O O O O O O O O Si Si Si Si O O O O O O O Si O O O O O O Si O Si O O O Si Si Si Si O O Si Si Si O O O Si O O O O O O Si Si Si O O O O O O Hf O O O Hf O Hf O O Hf Hf O Hf O O O O Hf O Hf Hf O O O O O O O O O O O O O O O O Hf O O Hf Hf O Hf O O O O Hf Hf Hf O Hf Hf Hf Hf O O O O O O Hf O O O O Hf Hf O O Hf O Y O O Y O O O Y O O O O O P O O P P O O Y O P", "tags": "010000111110011101010010010000100010011011011011111011111011000100110000112111222221222122211122112221212111111212222112121212211211222112112121111111111111111111111111", "positions_angstrom": [[1.488, 1.186, 7.056], [3.727, 1.223, 10.307], [5.208, 3.607, 6.4], [2.001, 6.512, 8.621], [0.108, 1.765, 7.751], [2.524, 10.424, 6.83], [0.298, 3.587, 11.255], [7.989, 0.838, 11.828], [3.697, 2.411, 12.66], [3.562, 10.176, 12.429], [6.99, 2.028, 12.277], [10.142, 4.735, 8.05], [2.964, 9.984, 8.349], [10.324, 7.727, 13.992], [5.216, 9.47, 9.848], [8.049, 10.028, 12.831], [0.076, 7.246, 5.257], [7.921, 7.358, 13.161], [6.92, 10.474, 6.269], [3.283, 8.186, 14.18], [5.449, 0.636, 6.603], [6.545, 5.991, 6.542], [4.201, 3.903, 13.059], [3.738, 6.014, 6.265], [5.057, 3.62, 8.017], [6.504, 3.704, 10.071], [7.717, 6.801, 5.786], [5.443, 2.107, 5.923], [2.614, 6.814, 5.432], [1.752, 9.341, 5.898], [2.371, 6.729, 10.178], [5.653, 4.68, 9.08], [9.348, 0.839, 7.241], [1.266, 7.563, 7.625], [7.263, 8.407, 10.883], [9.539, 5.99, 7.23], [3.376, 6.123, 7.85], [4.123, 7.539, 11.78], [9.607, 4.693, 11.062], [9.103, 8.836, 6.372], [4.129, 8.694, 12.937], [0.262, 1.708, 9.365], [10.342, 3.314, 7.27], [9.506, 1.341, 11.694], [6.843, 3.526, 11.647], [9.23, 7.217, 6.186], [3.148, 1.116, 11.846], [7.19, 8.614, 12.507], [4.652, 5.451, 10.101], [9.267, 4.662, 9.448], [0.298, 1.991, 10.978], [4.172, 0.146, 9.228], [3.615, 6.18, 11.119], [8.288, 4.178, 11.842], [9.93, 6.078, 11.852], [1.876, 3.17, 16.883], [9.352, 6.574, 13.352], [7.96, 9.428, 8.466], [1.548, 1.267, 11.687], [5.74, 8.907, 13.143], [6.523, 4.466, 5.974], [3.907, 4.44, 5.837], [3.986, 0.092, 6.083], [6.887, 9.537, 9.766], [1.427, 7.761, 6.008], [8.323, 10.082, 7.039], [5.698, 4.209, 12.544], [3.305, 5.077, 12.335], [5.176, 6.732, 6.075], [1.083, 5.178, 8.661], [6.45, 5.825, 8.192], [5.37, 0.556, 8.222], [7.665, 1.538, 20.531], [10.151, 4.381, 16.801], [7.527, 4.357, 22.921], [7.032, 0.657, 18.85], [5.328, 9.902, 19.409], [7.706, 5.674, 18.883], [7.528, 8.138, 24.3], [0.533, 6.891, 22.719], [4.028, 4.363, 22.931], [5.778, 5.474, 23.204], [4.026, 8.141, 24.306], [8.09, 3.066, 17.32], [5.778, 0.23, 23.213], [0.528, 4.362, 22.93], [9.277, 1.592, 24.693], [7.104, 3.338, 19.852], [2.277, 1.597, 24.7], [4.027, 2.893, 24.324], [5.778, 1.594, 24.69], [0.462, 6.551, 20.601], [7.738, 7.075, 20.378], [1.904, 2.676, 19.92], [2.278, 9.289, 24.737], [2.278, 4.042, 24.743], [4.27, 3.683, 19.796], [8.372, 1.594, 15.097], [9.274, 4.037, 24.742], [0.53, 9.616, 22.92], [4.02, 1.644, 22.737], [3.715, 8.979, 20.144], [2.276, 6.847, 24.684], [0.215, 2.936, 14.958], [7.526, 1.639, 22.735], [0.388, 5.075, 19.237], [0.783, 0.094, 18.888], [5.787, 5.78, 20.792], [6.716, 4.11, 15.242], [5.891, 4.598, 19.076], [9.24, 0.232, 17.271], [4.016, 6.892, 22.72], [8.727, 3.614, 15.335], [0.53, 8.139, 24.305], [5.78, 9.285, 24.732], [2.278, 0.235, 23.218], [7.528, 9.612, 22.914], [9.533, 8.012, 20.175], [2.796, 8.688, 17.323], [4.026, 9.616, 22.92], [9.855, 9.141, 18.352], [0.528, 2.892, 24.325], [3.703, 1.848, 20.554], [9.279, 6.842, 24.672], [0.537, 1.273, 20.495], [9.278, 5.473, 23.204], [2.277, 5.479, 23.209], [4.222, 7.243, 20.732], [5.702, 0.748, 21.045], [5.781, 4.039, 24.743], [9.509, 2.574, 19.897], [2.296, 0.514, 21.195], [5.776, 6.845, 24.671], [0.529, 1.644, 22.738], [7.528, 2.89, 24.321], [9.171, 5.638, 21.113], [9.237, 0.346, 21.083], [9.276, 9.282, 24.73], [2.39, 5.939, 21.048], [9.117, 4.161, 18.747], [9.279, 0.229, 23.213], [5.038, 4.297, 17.155], [7.526, 6.886, 22.716], [7.468, 1.1, 16.808], [3.973, 0.865, 18.85], [1.596, 7.464, 15.279], [10.364, 8.32, 16.719], [5.57, 2.064, 16.161], [2.195, 0.452, 17.209], [6.718, 7.043, 16.487], [9.118, 5.271, 14.279], [4.296, 3.859, 14.742], [2.44, 4.437, 18.686], [1.403, 7.791, 19.194], [3.714, 6.653, 18.82], [7.842, 8.402, 18.338], [7.345, 9.531, 16.085], [5.544, 9.008, 17.645], [0.926, 3.925, 15.886], [1.998, 6.325, 17.252], [1.212, 10.328, 15.512], [2.503, 7.452, 18.144], [5.426, 3.566, 15.824], [7.388, 0.446, 10.39], [6.112, 8.293, 20.539], [9.688, 9.903, 15.13], [1.524, 5.095, 15.156], [6.854, 8.389, 17.05]]}, "structure_after_r2SCAN": {"cell_angstrom": [10.5, 10.5, 30.0], "elements": "O O Si Si Si Si O Si O O O Si O O O O O O O O Si Si Si Si O O O O O O O Si O O O O O O Si O Si O O O Si Si Si Si O O Si Si Si O O O Si O O O O O O Si Si Si O O O O O O Hf O O O Hf O Hf O O Hf Hf O Hf O O O O Hf O Hf Hf O O O O O O O O O O O O O O O O Hf O O Hf Hf O Hf O O O O Hf Hf Hf O Hf Hf Hf Hf O O O O O O Hf O O O O Hf Hf O O Hf O Y O O Y O O O Y O O O O O P O O P P O O Y O P", "tags": "010000111110011101010010010000100010011011011011111011111011000100110000112111222221222122211122112221212111111212222112121212211211222112112121111111111111111111111111", "positions_angstrom": [[1.488, 1.186, 7.056], [3.71, 1.282, 10.243], [5.208, 3.607, 6.4], [2.001, 6.512, 8.621], [0.108, 1.765, 7.751], [2.524, 10.424, 6.83], [0.313, 3.662, 11.232], [7.981, 0.921, 11.751], [3.723, 2.523, 12.57], [3.619, 10.269, 12.339], [6.972, 2.104, 12.2], [10.142, 4.735, 8.05], [2.964, 9.984, 8.349], [10.456, 8.103, 13.398], [5.215, 9.508, 9.871], [8.055, 10.119, 12.722], [0.076, 7.246, 5.257], [7.928, 7.419, 13.083], [6.92, 10.474, 6.269], [3.213, 8.223, 13.941], [5.449, 0.636, 6.603], [6.545, 5.991, 6.542], [4.24, 4.021, 12.92], [3.738, 6.014, 6.265], [5.057, 3.62, 8.017], [6.612, 3.756, 10.01], [7.717, 6.801, 5.786], [5.443, 2.107, 5.923], [2.614, 6.814, 5.432], [1.752, 9.341, 5.898], [2.37, 6.787, 10.163], [5.653, 4.68, 9.08], [9.348, 0.839, 7.241], [1.266, 7.563, 7.625], [7.263, 8.474, 10.862], [9.539, 5.99, 7.23], [3.376, 6.123, 7.85], [4.246, 7.621, 11.633], [9.608, 4.743, 10.989], [9.103, 8.836, 6.372], [4.166, 8.77, 12.8], [0.276, 1.738, 9.36], [10.342, 3.314, 7.27], [9.509, 1.425, 11.66], [6.893, 3.6, 11.592], [9.23, 7.217, 6.186], [3.166, 1.208, 11.792], [7.203, 8.712, 12.48], [4.634, 5.444, 10.061], [9.23, 4.615, 9.407], [0.314, 2.061, 10.954], [4.172, 0.146, 9.228], [3.65, 6.262, 11.05], [8.344, 4.243, 11.904], [9.891, 6.234, 11.55], [2.289, 3.27, 16.495], [9.459, 6.877, 13.035], [7.96, 9.428, 8.466], [1.557, 1.34, 11.678], [5.753, 8.983, 13.134], [6.523, 4.466, 5.974], [3.907, 4.44, 5.837], [3.986, 0.092, 6.083], [6.887, 9.591, 9.744], [1.427, 7.761, 6.008], [8.323, 10.082, 7.039], [5.704, 4.348, 12.346], [3.3, 5.198, 12.274], [5.176, 6.732, 6.075], [1.083, 5.178, 8.661], [6.45, 5.825, 8.192], [5.37, 0.556, 8.222], [8.244, 2.193, 20.065], [10.685, 4.648, 16.379], [8.078, 5.057, 22.408], [7.668, 1.199, 18.481], [5.859, 10.574, 18.986], [8.283, 6.215, 18.336], [8.079, 8.838, 23.787], [1.084, 7.592, 22.206], [4.579, 5.063, 22.418], [6.33, 6.174, 22.691], [4.577, 8.841, 23.793], [8.551, 3.408, 16.822], [6.329, 0.93, 22.7], [1.079, 5.062, 22.417], [9.829, 2.292, 24.18], [7.613, 3.943, 19.287], [2.828, 2.297, 24.187], [4.579, 3.593, 23.811], [6.329, 2.294, 24.177], [1.02, 7.128, 20.044], [8.304, 7.677, 19.794], [2.423, 3.297, 19.421], [2.829, 9.989, 24.224], [2.829, 4.742, 24.23], [4.769, 4.375, 19.332], [8.615, 1.882, 14.629], [9.825, 4.738, 24.229], [1.082, 10.316, 22.407], [4.571, 2.344, 22.224], [4.256, 9.571, 19.651], [2.827, 7.547, 24.171], [0.501, 3.063, 14.578], [8.077, 2.34, 22.222], [0.896, 5.64, 18.691], [1.306, 0.639, 18.335], [6.374, 6.415, 20.282], [7.028, 4.378, 14.768], [6.403, 5.248, 18.56], [9.669, 0.59, 16.739], [4.567, 7.592, 22.207], [9.041, 3.836, 14.915], [1.081, 8.839, 23.792], [6.331, 9.985, 24.219], [2.829, 0.935, 22.705], [8.079, 10.312, 22.401], [10.123, 8.61, 19.607], [3.573, 9.296, 16.927], [4.577, 10.316, 22.408], [10.506, 9.601, 17.771], [1.079, 3.592, 23.812], [4.235, 2.544, 20.073], [9.83, 7.542, 24.159], [1.098, 1.824, 19.935], [9.829, 6.173, 22.691], [2.828, 6.179, 22.696], [4.757, 7.828, 20.19], [6.233, 1.391, 20.564], [6.332, 4.739, 24.23], [10.05, 3.167, 19.425], [2.851, 1.151, 20.676], [6.327, 7.545, 24.158], [1.081, 2.344, 22.225], [8.079, 3.59, 23.808], [9.715, 6.301, 20.609], [9.806, 0.981, 20.598], [9.828, 9.983, 24.217], [2.932, 6.588, 20.548], [9.614, 4.654, 18.217], [9.83, 0.929, 22.7], [5.467, 4.671, 16.753], [8.077, 7.586, 22.204], [7.816, 1.275, 16.385], [4.553, 1.533, 18.415], [1.54, 7.262, 14.72], [10.945, 8.717, 16.117], [5.962, 2.365, 15.856], [2.831, 0.94, 16.661], [6.758, 7.567, 16.38], [9.647, 5.682, 14.129], [4.528, 4.01, 14.557], [2.957, 4.947, 18.088], [1.947, 8.29, 18.541], [4.261, 7.165, 18.3], [8.434, 8.83, 17.803], [8.009, 9.675, 15.458], [6.373, 10.048, 17.061], [1.327, 3.959, 15.488], [2.635, 6.858, 16.637], [1.651, 11.057, 15.066], [3.121, 7.997, 17.536], [5.794, 3.841, 15.48], [7.387, 0.528, 10.31], [6.671, 8.897, 19.931], [10.242, 10.393, 14.589], [2.058, 5.042, 14.743], [7.37, 8.878, 16.604]]}, "notes_on_the_results": {"known_limit": "The melt's height was fixed by an assumed volume for each oxide, mostly near its crystal's, so the added thickness largely repeats that input, and says little about which volumes suit a glass. Also, the blank's own HfO₂ opens about two Si–O–Si bridges a cell, and leaves about four more oxygens on one Si, so a gain in bridges against the blank needn't mean that a layer makes any. "}, "run_times": ["melt and quench of 2 cells with the learned potential PET-MAD, 64 runs (168 atoms): 2,067 to 4,628 s each on 4 vCPUs (AMD EPYC, Intel Xeon).", "r²SCAN relaxation, 128 runs (168 atoms): 126 to 1,154 s each on 16 vCPUs (AMD EPYC, Intel Xeon).", "HSE06 single point, 4 runs (168 atoms): 426 to 1,003 s each on 16 vCPUs (AMD EPYC, Intel Xeon)."]}